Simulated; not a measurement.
{"formula": "C13H16N2O5", "space_group": "P-1", "property": "effective masses", "method": {"name": "r²SCAN+rVV10 without spin–orbit coupling or phonons, as the bare bands' conductivity masses, averaged over each edge's carriers at 300 K", "program": "The DFT code and BoltzTraP2 26.3.1"}, "notes": ["A carrier's mass is the harmonic mean over directions.", "The distance to the next band is the least at one k-point, among the states within 0.1 eV of the edge.", "A density-of-states mass gives the effective density of states at 300 K, and can lie under the conductivity mass where a band isn't parabolic.", "Values are capped at 50 mₑ. A heavier mass is only rough, and the interpolation's noise can make it far too light.", "Coordinates of k are in the reciprocal axes of the conventional cell.", "The remaining notes are on the crystal's structure and ground state.", "In a crystal of molecules, the gap in r²SCAN+rVV10 was typically 35 to 45% narrower than by G₀W₀ in our tests."], "caution": "The crystal's structure or ground state is in some doubt; see the notes after the results.", "structure": {"cell": {"a": 7.09, "b": 8.675, "c": 11.165, "alpha": 82.03, "beta": 82.51, "gamma": 67.55}, "sites": [["C", "2i", 0.1494, 0.2872, 0.2804], ["C", "2i", 0.1895, 0.105, 0.3099], ["C", "2i", 0.1948, 1.0073, 0.2207], ["C", "2i", 0.2287, 0.2263, 0.708], ["C", "2i", 0.2423, 0.3233, 0.9069], ["C", "2i", 0.2289, 0.0276, 0.4288], ["C", "2i", 0.2618, 0.1744, 0.8417], ["C", "2i", 0.2634, 0.081, 0.6366], ["C", "2i", 0.238, 0.8352, 0.2427], ["C", "2i", 0.249, 0.7333, 0.145], ["C", "2i", 0.2655, 0.8563, 0.4551], ["C", "2i", 0.2695, 0.7655, 0.362], ["C", "2i", 0.2751, 0.7207, 0.9345], ["H", "2i", 0.0171, 0.3649, 0.336], ["H", "2i", 0.0738, 0.3187, 0.6967], ["H", "2i", 0.0851, 0.4147, 0.9099], ["H", "2i", 0.1195, 0.3263, 0.1857], ["H", "2i", 0.1518, 0.1181, 0.884], ["H", "2i", 0.1528, 0.6717, 0.9456], ["H", "2i", 0.1662, 0.0655, 0.1291], ["H", "2i", 0.1883, 0.2513, 0.4891], ["H", "2i", 0.2865, 0.2852, 0.9998], ["H", "2i", 0.2819, 0.3153, 0.2953], ["H", "2i", 0.2967, 0.7957, 0.5454], ["H", "2i", 0.2647, 0.808, 0.8537], ["H", "2i", 0.3306, 0.2907, 0.6662], ["H", "2i", 0.3406, 0.3876, 0.8595], ["H", "2i", 0.4125, 0.0753, 0.8505], ["H", "2i", 0.423, 0.617, 0.9308], ["O", "2i", 0.1945, 0.5391, 0.4576], ["O", "2i", 0.2505, 0.5912, 0.1621], ["O", "2i", 0.2578, 0.8148, 0.0351], ["O", "2i", 0.3186, 0.9356, 0.6806], ["O", "2i", 0.4963, 0.4905, 0.3641], ["N", "2i", 0.2278, 0.1274, 0.5159], ["N", "2i", 0.3236, 0.5838, 0.3953]], "relaxed_in": "r²SCAN+rVV10", "starting_structure": "a measured one from the Crystallography Open Database"}, "values": {"electron_mass_mₑ": "over 50", "electron_masses_by_direction_mₑ": {"at 7° from a": 25, "at 9° from the normal to the ac plane": "over 50", "normal to the ab plane": "over 50"}, "electron_density_of_states_mass_mₑ": 16, "effective_density_of_conduction_states_at_300_K_per_cm3": 1.7e+21, "conduction_bottom_at": "zone-boundary point k = (0.5, 0, 0)", "distance_to_the_next_conduction_band_eV": 0.0, "hole_mass_mₑ": 23, "hole_masses_by_direction_mₑ": {"at 7° from a": 13, "at 12° from [011]": 18, "at 20° from [01−1]": "over 50"}, "hole_density_of_states_mass_mₑ": 12, "effective_density_of_valence_states_at_300_K_per_cm3": 1e+21, "valence_top_at": "zone-boundary point k = (0.5, 0, 0)", "distance_to_the_next_valence_band_eV": 0.05}, "ground_state": {"method": "r²SCAN+rVV10", "program": "dft", "energy_above_hull_meV_per_atom": 261, "magnetic_order": "none"}, "notes_on_the_results": {"notes": ["Electrons, whose edge lies at the zone-boundary point k = (0.5, 0, 0): 24.9 mₑ at 7° from a, 110 at 9° from the normal to the ac plane and 1500 normal to the ab plane, with a harmonic mean of 60. Their density-of-states mass, with all bands and valleys, is 16.4 mₑ. At the edge's own wavevector, the next band lies 0.10 eV higher. Among the states within 0.1 eV of the edge, that vertical distance falls to zero.", "Holes, whose edge lies at the zone-boundary point k = (0.5, 0, 0): 13.4 mₑ at 7° from a, 17.9 at 12° from [011] and 610 at 20° from [01−1], with a harmonic mean of 22.7. Their density-of-states mass, with all bands and valleys, is 12.0 mₑ. At the edge's own wavevector, the next band lies 0.26 eV lower. Among the states within 0.1 eV of the edge, that vertical distance falls to about 0.05 eV.", "The remaining notes are on the crystal's structure and ground state.", "Its volume ends 9% smaller and its cell's a ends 7% shorter than in the measured structure from which it began. The calculation leaves out thermal and zero-point expansion."], "on_the_method": {"known_error": "We have no test on crystals of molecules or on bands as narrow as its electrons' and holes', whose masses depend strongly on the functional, and whose real carriers often hop as small polarons."}}, "run_times": {"this_property": ["r²SCAN+rVV10 single point with band energies, 4 runs (72 atoms, 18 k-points): from 33 s (bands at 46 k-points) to 1.8 min (bands at 320 k-points) on 16 vCPUs (Intel Xeon), summing to 4.6 min.", "BoltzTraP2, band interpolation and Boltzmann transport (72 atoms, 6 bands, 105 irreducible k-points): 3 s on 4 vCPUs (AMD EPYC).", "Together these used 74 vCPU-minutes."]}}